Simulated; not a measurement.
{"formula": "Sc2NbCo2", "space_group": "Immm", "property": "magnetic ground state among collinear orders", "method": {"name": "r²SCAN", "program": "dft", "known_error": "On metals of V to Ni other than oxides and halides in our tests, it told rightly whether a magnet has a net moment or is an antiferromagnet in 82 of 96, made strong magnets' net moments 14% too large on average, and gave moments to 13 of 22 that have no magnetic order. Its competing phases and elements may have used any of our builds. Put on one zero, their energies agreed within 0.13 meV per atom in nine of ten, but about one magnetic run in fifty ended in another state."}, "notes": ["The moments are spins alone, and a site's is that within a sphere whose radius is about 0.4 of its atom's shortest bond.", "r²SCAN puts the magnetic metals Cr, Fe and Co too low in energy beside many of their compounds, so one that has been made can seem unstable, most of all where that element is among its competing phases.", "Plain r²SCAN's moments in the antiferromagnetic metals that we tested were about right where the measured ones are large, but 1 to 2 μB too high where those are about 2 μB or less. Plain r²SCAN also gives moments, small or large, to many metals that have no magnetic order."], "caution": "Some of these results are doubtful; see the notes after them.", "values": {"magnetic_order": "antiferromagnetic", "kind_of_order_is_decided_in_this_method": false, "net_moment_μB_per_formula_unit": 0.0, "site_moments_μB": {"Sc": [0.05, -0.05], "Co": [0.56, -0.56]}, "list_of_orders": [{"order": "the ground state's order (spins opposed in all of the Co–Co pairs at 3.81 Å and half at 4.64 Å)", "energy_meV_per_magnetic_atom": -0.7}, {"order": "parallel spins (0.2 μB on Co)", "energy_meV_per_magnetic_atom": 0}, {"order": "spins opposed in none of the Co–Co pairs at 3.81 Å and all at 4.64 Å (0.2 μB on Co)", "energy_meV_per_magnetic_atom": 0.1}, {"order": "no moments", "energy_meV_per_magnetic_atom": 1.9}]}, "structure": {"cell": {"a": 3.828, "b": 5.221, "c": 8.44}, "sites": [["Sc", "4i", 0, 0, 0.294], ["Nb", "2b", 0, 0.5, 0.5], ["Co", "4g", 0, 0.2852, 0]], "relaxed_in": "r²SCAN", "starting_structure": "a calculated one from the Alexandria database"}, "ground_state": {"method": "r²SCAN", "program": "dft", "energy_above_hull_meV_per_atom": 125}, "notes_on_the_results": {"notes": ["By their coarse meshes of k-points, the list's energies can be several meV off.", "The magnetic order is undecided, since the lowest states are too close to rank with confidence. The values are for one of them. Spins are parallel out to 2.98 Å, and opposed in all of the Co–Co pairs at 3.83 Å and in all at 4.44 Å. The spins form alternating (101) layers, 3.5 Å apart. DFT often gives a metal weak moments that the real one lacks, so this one's may not be real.", "This is the lowest state found from 11 collinear starts. The list's distances and energies, per Co, are from rougher runs with fewer k-points, on the structure relaxed from parallel spins. With the two compared states relaxed and with the full k-points, this state lies 1.9 meV per Co below parallel spins."]}}